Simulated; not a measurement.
{"formula": "Si3N4", "space_group": "Fd-3m", "property": "dielectric response", "method": {"name": "r²SCAN perturbation theory, at 0 K", "program": "dft", "known_error": "In our tests against measurements, in r²SCAN, electronic permittivities of main-group and closed-shell compounds were typically 4% too high (65 crystals), and static ones under 20 were 4% off (85, mostly measured at room temperature)."}, "notes": ["The indices and the reflectance, at normal incidence, hold well below the gap and above the vibrations, and the polarisability is by Clausius and Mossotti's relation.", "Tensors have x along a and y in the plane of a and b, and a Born tensor is that of the atom at its site's listed position, with a row for each direction of the field. An element's sites are numbered in the structure's order.", "The listed frequencies are harmonic, at Γ and transverse, with each degenerate set given once. Stability away from Γ wasn't calculated.", "The remaining notes are on the crystal's structure and ground state.", "The gap in r²SCAN is typically 20 to 30% too narrow, by our tests."], "structure": {"origin_choice": 2, "cell": {"a": 7.73}, "sites": [["Si", "8a", 0.125, 0.125, 0.125], ["Si", "16d", 0.5, 0.5, 0.5], ["N", "32e", 0.2574, 0.2574, 0.2574]], "relaxed_in": "r²SCAN", "starting_structure": "a calculated one from the Open Quantum Materials Database"}, "values": {"static_permittivity": 12.0, "electronic_permittivity": 4.9, "ionic_permittivity": 7.11, "refractive_index": 2.21, "principal_refractive_indices": [2.215, 2.215, 2.215], "birefringence": 0.0, "reflectance_below_the_gap": 0.143, "electronic_polarisability_Å3_per_formula_unit": 7.8, "static_permittivity_tensor": [[12.0, 0, 0], [0, 12.0, 0], [0, 0, 12.0]], "electronic_permittivity_tensor": [[4.9, 0, 0], [0, 4.9, 0], [0, 0, 4.9]], "born_charges_e": [{"site": "Si1", "mean": 3.58}, {"site": "Si2", "mean": 3.68, "tensor": [[3.68, 0.16, 0.16], [0.16, 3.68, 0.16], [0.16, 0.16, 3.68]]}, {"site": "N", "mean": -2.73, "tensor": [[-2.73, -0.22, -0.22], [-0.22, -2.73, -0.22], [-0.22, -0.22, -2.73]]}], "infrared_active_frequencies_cm-1": [416, 612, 735, 812], "permittivity_that_each_adds": [0.03, 5.58, 0.29, 1.22], "other_optical_frequencies_cm-1": [319, 424, 449, 508, 527, 631, 729, 787, 788, 848, 954, 981], "highest_polar_longitudinal_frequency_cm-1": 1054}, "measured": ["Measured on Si3N4 (P63/m): electronic permittivity 4.", "Measured on Si3N4 (amorphous): electronic permittivity 4.2.", "Measured on Si3N4 (P63/m): highest zone-centre phonon 1047 cm⁻¹ (Raman).", "Measured on Si3N4 (beta, P63/m): highest zone-centre phonon 1045 cm⁻¹ (ceramic, 300 K, micro-Raman).", "Measured on Si3N4 (phase not stated): refractive index 2 (at 500 nm).", "Measured on Si3N4 (amorphous): refractive index 2.05.", "Measured on Si3N4 (amorphous): refractive index 2 (at 1060 nm, 298 K).", "Measured on Si3N4 (phase not stated): static permittivity 7 (microwave).", "Measured on Si3N4 (amorphous): static permittivity 7 (low-frequency)."], "ground_state": {"method": "r²SCAN", "program": "dft", "energy_above_hull_meV_per_atom": 161, "magnetic_order": "none"}, "notes_on_the_results": {"notes": ["Of the 7.11 that the ions add to the mean permittivity, 5.58 comes from the vibration at 612 cm⁻¹ (kinetic energy 63% N and 37% Si) and 1.22 from that at 812 cm⁻¹ (74% N and 26% Si). The polar vibrations' mean frequency, weighted by what each adds and taken over inverse squares, is 641 cm⁻¹.", "The lowest optical vibration's kinetic energy is 92% Si, and the highest one's 100% N.", "The structure's symmetry forbids piezoelectricity.", "The remaining notes are on the crystal's structure and ground state.", "The crystal lies 161 meV per atom above another structure of this formula, a measured one (COD 2102550) in space group P6_3/m."]}, "run_times": {"this_property": ["r²SCAN DFPT Γ-point phonons, permittivity and Born charges with their ground state (14 atoms, 5×5×5 k-mesh, further k-points of its own for the field's response): 12 s on 16 vCPUs (AMD EPYC)."]}}